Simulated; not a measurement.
{"what": "The passage of one Mo atom through monolayer 1H-MoS₂ with a vacancy of one Mo and three of its S neighbours (cut from the upper face).", "series": ["Metals through monolayer 1H-MoS₂ with a vacancy of one Mo and three of its S neighbours (cut from the upper face) (the metal changes)", "Mo through openings in monolayer 1H-MoS₂ (the opening changes)"], "method": "Plane-wave PAW DFT in our DFT code, with a smooth cutoff about 450 eV, Gaussian smearing of 0.01 eV, a dipole correction and a search for lower electronic states at each minimum and top. Structures, and every value that names no other method, are from r²SCAN+rVV10 on Γ alone, at its own lattice constant. The values of HSE06+rVV10, rev-vdW-DF2, RPBE are single points at those structures, and not their own minima or saddles. HSE06's rVV10 has our DFT code's own fitted damping. RPBE has no dispersion. Each value under energies includes the change that r²SCAN+rVV10 gave on a Γ-centred 3×3 k-mesh. The periodic cell is neutral, with one guest, and the sheet free-standing, with no substrate, metal film or field. Energies are static, with no zero-point or thermal terms, and with collinear spin and no spin–orbit coupling.", "search": "The learned potential PET-MAD-S 1.6 proposed the structures: it dropped the atom on up to ten spots of each face (or of one, where they're alike) and put it at 16 random places in the sheet, all within 2.4 Å of the defect's middle, and relaxed 9 ways through, of which 1 had its minima relaxed in DFT. The minima and tops given here were then relaxed in r²SCAN+rVV10, with every atom free and the cell fixed, the tops by a climbing elastic band. The atom was also dropped into the widest channel in r²SCAN+rVV10 itself. The path is the lowest over all those hops, which may be joined through copies by symmetry. Hops that looked far lower than the highest weren't climbed. No path was tried on which the atom stays behind in place of one of the sheet's, so a lower route may exist. Bands were split at their relaxed dips, which then count as stops. The landings and the path were chosen on the coarser k-mesh. In choosing the deepest minimum, one more within 0.15 eV of the lowest was also compared on the finer one.", "lab_check": "The barriers are unchecked, as we found no measured one for a metal's passage through a known opening. Against related measurements, mostly on supported sheets or bulk crystals, r²SCAN+rVV10 missed two of our marks. Taking a top under the free atom's energy plus 0.3 eV as passable, it gave 4 of 5 reported outcomes (3 of them inferred with DFT's help), but not the only one that was blocked, Au at bilayer silica. For K on graphene it gave a binding 46% (0.46 eV) stronger, and a height just over 7% lower, than those on graphite, against marks of 25% and 7%. It met our marks on 6 bond lengths in graphene's holes (1.2% off on average; 4 are EXAFS fits of N-doped carbon powders) and on adatoms' sites and magnetism (5 of 6 right, but not Co's site).", "known_errors": "The search can miss a lower path or minimum. A second one, with other random starts and twice the effort, moved 5 of 58 random cases' barriers by over 0.1 eV: one down by 0.4 eV (53%), and four up by 8 to 14%. Another learned potential led DFT to a barrier over 0.1 eV lower in 2 of 27 (by 4 to 5%), and to such a deeper minimum in 1 of 28 (by 7% of its binding). Cells about twice as large moved 10 barriers by 0.05 eV on average (1.5% of their mean, but 45% of the smallest), and their binding energies by up to 7%, though the cases that depend most on the k-mesh weren't among them. In 4 cases VASP, on the same structures, differed by up to 0.02 eV in the barrier (at most 8%) and up to 0.13 eV in the binding energy (29% of that one).", "definitions": "A minimum counts if the guest has pulled none of the sheet's atoms from its place and lies within 3.2 Å of the defect's axis, or else only where no other was found. A landing is the lowest such one that an atom dropped from that side relaxed into, which can lie within the sheet, or at which the proposed paths stopped at over 2.1 Å from the middle on that side, if the way from there has the same top. A barrier is the path's top over that landing, so it leaves out the energy to get away again afterwards. The binding energy is the free atom's and the empty sheet's, less that of the deepest minimum that counts, which needn't lie on the path. A height is over the sheet's middle plane, as that lies about the atom. The solid metal is bcc Mo.", "doubts": ["Some of these results are doubtful; see the notes after them."], "empty_sheet": {"cell": "Mo26S51", "unstrained_lattice_constant_A": 3.172, "faces_are_alike": false, "widest_straight_channel_radius_to_the_nuclei_A": 1.73, "cell_moment_muB": {"r²SCAN+rVV10": 0.0, "HSE06+rVV10": 0.0, "rev-vdW-DF2": 0.0, "RPBE": 0.0}, "highest_filled_and_lowest_empty_level_from_the_upper_vacuum_eV": {"r²SCAN+rVV10": [-5.88, -4.88], "HSE06+rVV10": [-6.18, -4.74]}, "about": "This is the lowest form that was found from starts near the plain cut. One whose atoms have hopped to other sites could be lower.", "largest_move_as_the_opening_relaxed_A": 2.43, "rebuilt": "Its lowest form that was found, which is used here, has moved one S from a height of -1.6 to 0.8 Å."}, "free_atom_moment_muB": {"r²SCAN+rVV10": 6.0, "HSE06+rVV10": 6.0, "rev-vdW-DF2": 6.0, "RPBE": 6.0}, "outcome": "The lowest drop from below turned the rebuilt opening over, by moving one of its atoms across the sheet. The guest can pass without that, so the lower landing is taken instead as a minimum on the path, at about the same height, which has about the same energy in r²SCAN+rVV10 on the coarser k-mesh. In r²SCAN+rVV10 the opening holds the atom 5.8 eV more tightly than the perfect sheet does, so getting away costs more than passing.", "energies": {"barrier_from_above_eV": {"r²SCAN+rVV10": 0.14, "HSE06+rVV10": 0.19, "rev-vdW-DF2": 0.15, "RPBE": 0.07}, "barrier_from_below_eV": {"r²SCAN+rVV10": 0.4, "HSE06+rVV10": 0.3, "rev-vdW-DF2": 0.55, "RPBE": 0.5}, "binding_energy_eV": {"r²SCAN+rVV10": 7.01, "HSE06+rVV10": 6.95, "rev-vdW-DF2": 7.85, "RPBE": 6.77}, "top_over_the_free_atom_eV": {"r²SCAN+rVV10": -6.61, "HSE06+rVV10": -6.65, "rev-vdW-DF2": -7.3, "RPBE": -6.27}, "deepest_minimum_over_the_solid_metal_eV": {"r²SCAN+rVV10": -1.02}, "top_over_the_solid_metal_eV": {"r²SCAN+rVV10": -0.62}, "deepest_minimum_over_an_adatom_on_the_perfect_sheet_eV": {"r²SCAN+rVV10": -5.83, "HSE06+rVV10": -5.74, "rev-vdW-DF2": -6.15, "RPBE": -5.95}, "top_over_an_adatom_on_the_perfect_sheet_eV": {"r²SCAN+rVV10": -5.43, "HSE06+rVV10": -5.44, "rev-vdW-DF2": -5.59, "RPBE": -5.45}}, "agreement": {"barrier_from_above": "The 4 functionals span 0.12 eV (86% of r²SCAN+rVV10's value), and agree on the sign.", "binding_energy": "The 4 functionals span 1.08 eV (15% of r²SCAN+rVV10's value), and agree on the sign.", "top_over_the_free_atom": "The 4 functionals span 1.03 eV (16% of r²SCAN+rVV10's value), and agree on the sign."}, "landing_from_above": {"height_A": 0.24, "nearest_neighbours_A": {"S": [2.35, 2.36, 2.38, 2.41], "Mo": [2.62, 2.62]}, "guest_hirshfeld_moment_muB": 0.0, "guest_bader_charge_e": 0.99, "sheet_bonds_opened": ["Mo–S from 2.48 to 3.00 Å"], "largest_move_of_a_sheet_atom_A": 0.64, "cell_moment_muB": {"r²SCAN+rVV10": 0.0, "HSE06+rVV10": 0.0, "rev-vdW-DF2": 0.0, "RPBE": 0.0}, "highest_filled_and_lowest_empty_level_from_the_upper_vacuum_eV": {"r²SCAN+rVV10": [-5.79, -5.16], "HSE06+rVV10": [-6.1, -5.0]}}, "landing_from_below": {"height_A": -0.1, "nearest_neighbours_A": {"S": [2.33, 2.33, 2.33], "Mo": [2.96, 2.96, 3.12, 3.12, 3.17, 3.17]}, "guest_hirshfeld_moment_muB": 0.33, "guest_bader_charge_e": 0.85, "largest_move_of_a_sheet_atom_A": 0.71, "cell_moment_muB": {"r²SCAN+rVV10": 0.0, "HSE06+rVV10": 0.0, "rev-vdW-DF2": 0.0, "RPBE": 0.0}, "highest_filled_and_lowest_empty_level_from_the_upper_vacuum_eV": {"r²SCAN+rVV10": [-5.94, -5.28], "HSE06+rVV10": [-6.19, -5.18]}}, "top_of_the_path": {"height_A": 0.17, "nearest_neighbours_A": {"S": [2.34, 2.35, 2.38, 2.39], "Mo": [2.68, 2.69, 3.22, 3.26]}, "guest_hirshfeld_moment_muB": 0.01, "guest_bader_charge_e": 1.02, "sheet_bonds_opened": ["Mo–S from 2.48 to 3.26 Å"], "largest_move_of_a_sheet_atom_A": 0.89, "cell_moment_muB": {"r²SCAN+rVV10": 0.0, "HSE06+rVV10": 0.0, "rev-vdW-DF2": 0.0, "RPBE": 0.0}, "highest_filled_and_lowest_empty_level_from_the_upper_vacuum_eV": {"r²SCAN+rVV10": [-5.66, -5.43], "HSE06+rVV10": [-5.99, -5.3]}, "energy_of_bending_the_sheet_alone_eV": 1.68}, "path": {"about": "From above to below, in r²SCAN+rVV10, without the finer mesh. Energies count from the landing from above, and the images' include the smearing's entropy.", "steps": [{"minimum_eV": 0.0, "height_A": 0.24, "nearest_neighbours_A": {"S": [2.35, 2.36, 2.38, 2.41], "Mo": [2.62, 2.62]}}, {"hop": "climbed", "top_eV": 0.13, "images_height_A": [0.24, 0.17, 0.01, 0.02, -0.1], "images_eV": [0.0, 0.13, 0.04, 0.1, -0.25], "images_cell_moment_muB": [0.0, 0.0, 0.0, 0.0, 0.0]}, {"minimum_eV": -0.25, "height_A": -0.1, "nearest_neighbours_A": {"S": [2.33, 2.33, 2.33], "Mo": [2.96, 2.96, 3.12, 3.12, 3.17, 3.17]}}], "crosses_this_far_from_the_axis_A": 0.3, "higher_paths_tops_eV": [1.29, 1.29]}, "structures": {"about": "Cartesian positions in Å, from r²SCAN+rVV10, of the guest and of 24 of the sheet's atoms about its way.", "cell": [[14.276, 8.242, 0.0], [-14.276, 8.242, 0.0], [0.0, 0.0, 17.0]], "empty": ["Mo 3.17 0.05 -0.02", "S 4.70 -0.86 1.54", "S -3.02 1.74 1.44", "S -3.20 1.85 -1.69", "S 1.18 -0.68 0.83", "Mo -1.60 2.76 -0.19", "S 0.07 1.60 -1.20", "S -1.56 4.50 1.46", "S -1.61 4.60 -1.66", "Mo 1.65 2.79 -0.08", "S 3.13 1.86 1.53", "S 3.20 1.80 -1.61", "S 1.57 4.56 1.51", "S 1.64 4.57 -1.62", "Mo -1.59 -2.82 -0.08", "S -0.04 -3.64 1.53", "S 0.04 -3.67 -1.61", "Mo 1.54 -2.77 -0.02", "S -3.16 -3.64 1.51", "S -3.14 -3.70 -1.62", "S -4.68 -0.89 1.46", "S -4.79 -0.90 -1.66", "Mo -3.19 0.00 -0.19", "S -1.35 -0.86 -1.20"], "landing_from_above": ["Mo -0.69 0.40 0.19", "Mo 3.16 0.06 0.02", "S 4.70 -0.85 1.58", "S -2.46 1.42 1.48", "S -3.17 1.83 -1.64", "S 1.23 -0.71 1.05", "Mo -1.49 2.87 -0.20", "S 0.05 1.74 -1.59", "S -1.54 4.54 1.46", "S -1.59 4.67 -1.73", "Mo 1.58 2.75 -0.10", "S 3.09 1.88 1.54", "S 3.17 1.79 -1.60", "S 1.53 4.54 1.49", "S 1.62 4.57 -1.63", "Mo -1.59 -2.74 -0.10", "S -0.09 -3.61 1.54", "S 0.03 -3.64 -1.60", "Mo 1.52 -2.77 0.02", "S -3.17 -3.60 1.49", "S -3.15 -3.69 -1.63", "S -4.70 -0.94 1.46", "S -4.84 -0.96 -1.73", "Mo -3.23 -0.14 -0.20", "S -1.48 -0.92 -1.60"], "landing_from_below": ["Mo -0.10 0.06 -0.09", "Mo 3.06 0.01 0.02", "S 4.68 -0.86 1.57", "S -2.93 1.69 1.44", "S -3.16 1.82 -1.69", "S 1.36 -0.78 1.51", "Mo -1.51 2.67 -0.18", "S 0.07 1.74 -1.70", "S -1.53 4.45 1.44", "S -1.59 4.56 -1.66", "Mo 1.53 2.71 -0.10", "S 3.09 1.84 1.52", "S 3.14 1.78 -1.58", "S 1.54 4.51 1.48", "S 1.61 4.54 -1.63", "Mo -1.58 -2.68 -0.10", "S -0.05 -3.59 1.52", "S 0.03 -3.61 -1.58", "Mo 1.52 -2.66 0.02", "S -3.14 -3.59 1.48", "S -3.13 -3.66 -1.63", "S -4.62 -0.90 1.44", "S -4.74 -0.90 -1.66", "Mo -3.06 -0.03 -0.18", "S -1.47 -0.93 -1.70"], "top_of_the_path": ["Mo -0.53 0.34 0.15", "Mo 3.12 0.03 0.05", "S 4.69 -0.86 1.60", "S -2.24 1.30 1.52", "S -3.18 1.83 -1.63", "S 1.26 -0.75 1.27", "Mo -1.50 2.82 -0.20", "S 0.05 1.77 -1.62", "S -1.54 4.52 1.44", "S -1.60 4.65 -1.72", "Mo 1.57 2.77 -0.11", "S 3.07 1.88 1.54", "S 3.15 1.76 -1.60", "S 1.53 4.56 1.47", "S 1.62 4.58 -1.65", "Mo -1.59 -2.73 -0.11", "S -0.08 -3.62 1.53", "S 0.03 -3.63 -1.60", "Mo 1.52 -2.74 0.02", "S -3.16 -3.59 1.48", "S -3.15 -3.68 -1.64", "S -4.67 -0.93 1.46", "S -4.80 -0.94 -1.71", "Mo -3.16 -0.13 -0.18", "S -1.45 -0.90 -1.61"]}, "notes_on_the_results": {"doubts": ["The program couldn't confirm that the top is a first-order saddle."]}, "run_times": ["relaxation with r²SCAN+rVV10 in our DFT code (3 atoms): 6 s on 8 vCPUs (AMD EPYC).", "starting structures, relaxed by the learned potential PET-MAD-S 1.6 (77 atoms): 66 s on 4 vCPUs (AMD EPYC).", "r²SCAN+rVV10 relaxations in our DFT code, with searches for lower electronic states, 36 runs (77 to 78 atoms): 94 to 1,447 s each on 16 vCPUs (AMD EPYC, Intel Xeon).", "a search for resting places and paths, by the learned potential PET-MAD-S 1.6 (78 atoms): 662 s on 8 vCPUs (AMD EPYC).", "r²SCAN+rVV10 climbing elastic band in our DFT code, with a search for lower electronic states at its top, 5 runs (78 atoms): 473 to 3,564 s each on 16 vCPUs (AMD EPYC, Intel Xeon 6975P-C).", "single points in our DFT code, with searches for lower electronic states, by r²SCAN+rVV10, rev-vdW-DF2, RPBE, 6 runs (1 to 78 atoms): 29 to 1,458 s each on 16 vCPUs (AMD EPYC, Intel Xeon, Intel Xeon Platinum 8259CL).", "HSE06+rVV10 single point in our DFT code, started from r²SCAN+rVV10's, with searches for lower electronic states, 3 runs (1 to 78 atoms): 16 to 110 s each on one H200.", "HSE06+rVV10 single point in our DFT code, started from r²SCAN+rVV10's, with searches for lower electronic states, 2 runs (78 atoms): 50 to 54 s each on one H100.", "single points in our DFT code, with searches for lower electronic states, by r²SCAN+rVV10 (77 atoms): 175 s on 16 vCPUs (AMD EPYC).", "r²SCAN+rVV10 relaxation of the solid metal in our DFT code (1 atoms): 9 s on 8 vCPUs (AMD EPYC)."]}